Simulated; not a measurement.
{"formula": "CaCuScSe3", "space_group": "P2_1/m", "property": "Seebeck coefficient against doping and temperature", "of": {"carriers": "holes"}, "method": {"name": "Boltzmann equation at a constant relaxation time, on HSE06's bands with spin–orbit coupling, as our own script fitted them to its levels and r²SCAN's", "program": "The DFT code and BoltzTraP2 26.3.1", "known_error": "In our tests on 16 doped crystals with gaps under 1 eV in r²SCAN, it missed 66 measured coefficients by 20 μV/K in the median, and nine in ten by under 70. Our checks add no k-points between the lines that a note describes, so a value can occasionally be off by several times what they show, above all where many bands cross near an edge, as in a supercell."}, "notes": ["Each mass is that of one parabolic band with as many holes and the same conductivity or Seebeck coefficient.", "While one sign of carrier conducts, the coefficient depends on how the relaxation time changes with energy, and not on its length. The second set of values has scattering in proportion to the density of states, which in doped crystals missed measurements by more, nearly always falling short, and sometimes had the wrong sign.", "The highest power factor is sought among the dopings of 10¹⁷ to 10²¹ per cm³ that give the coefficient the carriers' own sign, and leave the Fermi level within 0.5 eV of the gap.", "Doping only moves the Fermi level in the static crystal's bands, which is crude at 10²¹ per cm³. Phonon drag and polarons are left out, and whether the crystal can be so doped or so heated isn't calculated.", "The remaining notes are on the crystal's structure and ground state.", "r²SCAN puts Cu's and Ag's filled d levels too high, so such a compound's gap is typically 0.6 to 1.1 eV too narrow, and can close."], "caution": "Some of these results are doubtful; see the notes after them.", "values": {"net_doping_per_cm3": [1e+18, 1e+19, 1e+20, 1e+21], "seebeck_coefficient_microvolt_per_K": {"300 K": [538, 342, 164, 18], "600 K": [622, 424, 230, 53], "900 K": [649, 464, 268, 87]}, "seebeck_coefficient_with_scattering_by_density_of_states_microvolt_per_K": {"300 K": [469, 274, 111, 25], "600 K": [581, 384, 199, 38], "900 K": [601, 435, 242, 58]}, "seebeck_coefficient_by_axis_microvolt_per_K": {"best conducting": {"300 K": [543, 347, 170, 19], "600 K": [627, 429, 234, 44], "900 K": [653, 464, 266, 71]}, "second": {"300 K": [512, 316, 132, 23], "600 K": [589, 391, 198, 164], "900 K": [644, 477, 289, 198]}, "third": {"300 K": [503, 307, 125, null], "600 K": [577, 379, 184, null], "900 K": [475, null, null, null]}}, "conductivity_over_relaxation_time_1e18_per_ohm_m_s": {"300 K": [0.04, 0.39, 3.7, 25], "600 K": [0.033, 0.33, 3.2, 24], "900 K": [0.03, 0.3, 2.9, 23]}, "conductivity_over_relaxation_time_by_axis_1e18_per_ohm_m_s": {"best conducting": {"300 K": [0.099, 0.99, 9.4, 72], "600 K": [0.088, 0.88, 8.6, 65], "900 K": [0.08, 0.79, 7.7, 59]}, "second": {"300 K": [0.016, 0.16, 1.3, 2.8], "600 K": [0.01, 0.1, 0.92, 5.3], "900 K": [0.0087, 0.085, 0.81, 8.2]}, "third": {"300 K": [0.0033, 0.032, 0.26, null], "600 K": [0.002, 0.02, 0.17, null], "900 K": [0.0016, null, null, null]}}, "undoped_seebeck_coefficient_microvolt_per_K": {"600 K": -227, "900 K": -181}, "undoped_seebeck_coefficient_with_scattering_by_density_of_states_microvolt_per_K": {"600 K": -630, "900 K": -480}, "undoped_seebeck_coefficient_by_axis_microvolt_per_K": {"best conducting": {"600 K": 41, "900 K": 7}, "second": {"600 K": -950, "900 K": -691}, "third": {"600 K": 852, "900 K": 695}}, "undoped_conductivity_over_relaxation_time_1e18_per_ohm_m_s": {"600 K": 6.8e-05, "900 K": 0.0055}, "undoped_conductivity_over_relaxation_time_by_axis_1e18_per_ohm_m_s": {"best conducting": {"600 K": 0.00014, "900 K": 0.011}, "second": {"600 K": 5.9e-05, "900 K": 0.0048}, "third": {"600 K": 5.1e-06, "900 K": 0.00038}}, "undoped_carriers_of_each_sign_per_cm3": {"600 K": 790000000000000.0, "900 K": 6.9e+16}, "fermi_level_below_the_valence_band_top_eV": {"300 K": [-0.09, -0.03, 0.04, 0.23], "600 K": [-0.25, -0.13, 0.0, 0.23], "900 K": [-0.43, -0.25, -0.06, 0.22]}, "conductivity_mass_in_electron_masses": {"300 K": [0.71, 0.72, 0.77, 1.1], "600 K": [0.84, 0.84, 0.88, 1.2], "900 K": [0.95, 0.95, 0.98, 1.2]}, "seebeck_mass_in_electron_masses": {"300 K": [1.4, 1.4, 1.5, 0.61], "600 K": [1.4, 1.4, 1.3, 0.9], "900 K": [1.2, 1.2, 1.2, 1.0]}, "highest_power_factor_over_relaxation_time_1e10_W_per_m_K2_s": {"300 K": 10, "600 K": 19, "900 K": 25}, "doping_at_that_power_factor_per_cm3": {"300 K": 1e+20, "600 K": 2e+20, "900 K": 3e+20}, "seebeck_coefficient_at_that_power_factor_microvolt_per_K": {"300 K": 141, "600 K": 174, "900 K": 178}, "gap_of_these_bands_eV": 1.21}, "structure": {"cell": {"a": 7.959, "b": 3.889, "c": 8.827, "beta": 103.99}, "sites": [["Ca", "2e", 0.1953, 0.25, 0.2491], ["Cu", "2e", 0.0807, 0.25, 0.5837], ["Sc", "2e", 0.6757, 0.25, 0.1671], ["Se", "2e", 0.0969, 0.25, 0.8627], ["Se", "2e", 0.5664, 0.25, 0.8448], ["Se", "2e", 0.7554, 0.25, 0.4798]], "relaxed_in": "r²SCAN", "starting_structure": "a calculated one from the Alexandria database"}, "ground_state": {"method": "r²SCAN", "program": "dft", "energy_above_hull_meV_per_atom": 0, "magnetic_order": "none"}, "notes_on_the_results": {"notes": ["The bands are r²SCAN's, corrected by a fit to HSE06's own levels at 38 k-points. Near the edges the fit misses a point that is left out of it by about 2 meV, on average.", "The bands have a gap of 1.21 eV, against a gap of 0.57 eV in r²SCAN with spin–orbit coupling.", "Within 0.3 eV of their top, the valence bands have maxima at Γ (one valley).", "The sums count the calculated bands' states within 1.2 eV of the band edges, with BoltzTraP2's limit on the Fermi function's argument (fd._FD_XMAX) set to 60. For the second set, our script finds the mean squared velocity at each energy in bins of 0.005 meV, on up to eight randomly shifted k-meshes.", "BoltzTraP2 interpolated the bands from 487 k-points that symmetry leaves distinct, and misses further points near the edges by about 1 meV. The crystal's lattice planes lie up to 8.6 Å apart, so each k-point near a band edge was put on a line of 12 across the zone, at right angles to those planes. As a check, the sums were repeated with lines of half as many, and with a Fourier series that is smoother from one line to the next, each time with other random shifts. That changes the given tables of Seebeck coefficients and conductivities by 1% or less, with a coefficient's size taken as at least 86 μV/K and at most 500. The values along an axis are null wherever it conducts under 2% as well as the best, since the fit's errors of a few meV can exceed the bands' own dispersion along it.", "The undoped crystal's own electrons and holes change the coefficient by 10 μV/K or more up to 10¹⁸ per cm³ at 900 K, and the second set's often at heavier doping and lower temperature too. Those values hang on the gap, and on giving electrons and holes the same relaxation time.", "The undoped values hang on the gap, and the coefficient above all on the assumption that electrons and holes have the same relaxation time. At 600 and 900 K they hold only for a perfect crystal, since a real one's defects can outnumber so few carriers. At 300 K so few carriers cross the gap that they aren't given.", "The values without an axis are for grains of all orientations side by side. In so low a symmetry the axes are the conductivity's principal ones, which are found anew at each doping and temperature. It can conduct under 5% as well along the second and along the third as it does at best, so the coefficient there is of little use, and a few carriers of the other sign can set it."]}, "run_times": {"this_property": ["r²SCAN+SOC single point with band energies, 7 runs (12 atoms, 72 k-points): from 33 s (bands at 30 k-points) to 79 s (bands at 78 k-points) on 16 vCPUs, summing to 5.8 min.", "Gaussian-process model of a hybrid's correction to the bands, 3 runs: 1 to 2 s each on 4 vCPUs (AMD EPYC), summing to 5 s.", "HSE06+SOC single point with band energies, 3 runs (12 atoms, 18 k-points, light settings): from 2.8 min (bands at 9 k-points) to 4.2 min (bands at 12 k-points) on 32 vCPUs (Intel Xeon), summing to 10 min.", "r²SCAN+SOC single point with band energies, 3 runs (12 atoms, 72 k-points): from 84 s (bands at 63 k-points) to 1.8 min (bands at 64 k-points) on 16 vCPUs (Intel Xeon), summing to 4.7 min.", "BoltzTraP2, band interpolation and Boltzmann transport, 3 runs (12 atoms, 7 bands): from 11 s (413 irreducible k-points) to 12 s (487 irreducible k-points) on 4 vCPUs (AMD EPYC), summing to 35 s.", "BoltzTraP2, band interpolation and search for valleys (12 atoms, 7 bands, 302 irreducible k-points): 4 s on 4 vCPUs (AMD EPYC).", "Together these used 8.4 vCPU-hours."]}}